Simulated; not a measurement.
{"formula": "Cs2SrV3F12", "space_group": "C2/m", "property": "relaxed structure and formation energy", "method": {"name": "r²SCAN+U (U = 1 eV on V)", "program": "dft", "known_error": "On oxides and halides with a U in our tests, it missed measured formation enthalpies by 0.03 eV per atom and volumes by 1% on average. Its competing phases and elements may have used any of our builds. Put on one zero, their energies agreed within 0.13 meV per atom in nine of ten, but about one magnetic run in fifty ended in another state."}, "notes": ["A learned potential took the relaxation's first steps, and DFT finished it. No distortion of lower symmetry was looked for, except any that an order of spins or orbitals brings, so the crystal may be unstable against one.", "The hull is built from a list of measured and predicted phases of these elements, in the same method. Most of those were relaxed by a learned potential and then loosely by DFT, which in a few left the potential's cell as it was.", "The energies of the metals with a U, and of O₂, F₂ and Cl₂, each have a shift that is fitted to measured formation enthalpies.", "In our tests on fluorides of Cr and Co, the method favoured the metal's higher valence by about 0.2 eV per metal atom, which bears on the energy above the hull.", "A label such as V1 counts that element's sites, in the structure's order.", "The formation energy is relative to bcc Cs, fcc Sr (ferromagnetic in r²SCAN, unlike the real metal; the moments lower that metal by about 8 meV per Sr atom), V's fitted energy and F₂'s fitted energy.", "Our list of phases has no other structure of this formula, so none was compared.", "In our tests on five chlorides and bromides, the gap in r²SCAN with a U was up to 1.5 eV too narrow. We have tested no fluoride, whose gap may be several eV too narrow.", "r²SCAN+U can choose the wrong magnetic order, or give one to a crystal that really has none.", "With a U, an order of the d orbitals can distort a crystal far more than it really does."], "caution": "Some of these results are doubtful; see the notes after them.", "values": {"formation_energy_eV_per_atom": -3.368, "energy_above_hull_meV_per_atom": 11, "band_gap_eV": 0.31, "gap_is_direct": true, "least_direct_gap_eV": 0.31, "density_g_per_cm3": 4.06, "volume_Å3_per_atom": 16.67, "magnetic_order": "ferromagnetic", "kind_of_order_is_decided_in_this_method": false, "net_moment_μB_per_formula_unit": 7.0, "dimensions_of_bonding": 3, "is_polar": false, "nearest_neighbours_Å": {"V–F": 1.91, "Sr–F": 2.37, "Cs–F": 3.04}, "neighbours": {"Cs": "13 F at 3.04 to 3.79 Å [2 more F at 4.14 Å]", "Sr": "8 F (2 at 2.37, 4 at 2.54 and 2 at 2.77 Å) [SrF₈ hexagonal bipyramid]", "V1": "6 F (2 at 2.03 and 4 at 2.05 Å) [VF₆ octahedron, angles 85 to 95°]", "V2": "6 F (2 at 1.91, 2 at 1.94 and 2 at 2.01 Å) [VF₆ octahedron, angles 83 to 97°]", "F1": "1 V at 2.03 Å, 1 Sr at 2.37 Å and 3 Cs (1 at 3.04 and 2 at 3.75 Å)", "F2": "2 V at 2.01 Å (138° apart), 1 Sr at 2.77 Å and 1 Cs at 3.52 Å", "F3": "2 V at 1.94 and 2.05 Å (141° apart) and 2 Cs at 3.39 and 3.43 Å", "F4": "1 V at 1.91 Å, 1 Sr at 2.54 Å and 2 Cs at 3.05 and 3.13 Å"}, "shortest_distances_of_other_pairs_Å": {"Sr–V": 3.71, "V–V": 3.75}, "lowest_mixture_of_other_formulas": [{"formula": "CsV2F6", "space_group": "Fd-3m", "share_of_atoms": 0.5, "formation_energy_eV_per_atom": -3.189, "structure_is_from": "our own calculations"}, {"formula": "CsVF4", "space_group": "Pmmn", "share_of_atoms": 0.333, "formation_energy_eV_per_atom": -3.224, "structure_is_from": "the Materials Project"}, {"formula": "SrF2", "space_group": "Fm-3m", "share_of_atoms": 0.167, "formation_energy_eV_per_atom": -4.254, "structure_is_from": "the Materials Project"}], "energy_above_that_mixture_meV_per_atom": 11}, "structure": {"cell": {"a": 12.788, "b": 7.5, "c": 7.748, "beta": 126.12}, "sites": [["Cs", "4i", 0.3944, 0, 0.6382], ["Sr", "2a", 0, 0, 0], ["V", "2c", 0, 0, 0.5], ["V", "4e", 0.25, 0.25, 0], ["F", "4i", 0.1002, 0, 0.3725], ["F", "4i", 0.2426, 0, 0.0841], ["F", "8j", 0.1171, 0.2012, 0.7009], ["F", "8j", 0.1165, 0.288, 0.0375]], "relaxed_in": "r²SCAN+U (U = 1 eV on V)", "before_relaxation": {"source": "a calculated one from the Alexandria database", "space_group": "R-3m", "cell": {"a": 7.727, "c": 18.823}, "sites": [["Cs", "6c", 0, 0, 0.3824], ["Sr", "3a", 0, 0, 0], ["V", "9d", 0.5, 0, 0.5], ["F", "18h", 0.1281, 0.8719, 0.1662], ["F", "18h", 0.162, 0.838, 0.9393]]}}, "notes_on_the_results": {"notes": ["The crystal's relaxation moved far from the starting structure.", "The crystal's relaxation began in space group R-3m with 18 atoms in the primitive cell, and didn't keep that symmetry.", "Through its 8 F, Sr shares edges with 4 V, and corners with 2 V. Through its 6 F, V1 shares corners with 2 Sr and 4 V (V–F–V 141°). Through its 6 F, V2 shares edges with 2 Sr, and corners with 4 V (V–F–V 138 to 141°). That count leaves out Cs.", "The magnetic order is undecided, since the lowest states are too close to rank with confidence.", "Occupations of the d shells' natural orbitals, out of 1 for each spin, with U = 1 eV on V: V2, majority 0.99 × 2, 0.24, 0.22, 0.16 and minority 0.18, 0.15, 0.09, 0.07, 0.06; V1, majority 0.99, 0.91, 0.88, 0.14, 0.12 and minority 0.12, 0.10, 0.04 × 3.", "The electrons with a U may settle in several states, and this is the lowest that a search found in this cell. The orbitals with a U have less symmetry than the starting structure, and the atoms were free to follow.", "The band gap is direct, at the zone-boundary point k = (1, 0, 0). Both edges of the gap belong to the majority spin. Here k is in the reciprocal axes of the conventional cell."]}, "run_times": {"relaxation_and_ground_state": ["The learned potential PET-OMat, first guess at the structure, which DFT may not use (18 atoms): 15 s on 4 vCPUs (AMD EPYC).", "r²SCAN+U single point, 10 runs (18 atoms): from 13 s (16 k-points, spin-polarised, light settings) to 48 s (4×4×4 k-mesh, light settings) on 4 vCPUs (Intel Xeon), summing to 4.1 min.", "r²SCAN+U single point, 31 runs (spin-polarised): from 7 s (18 atoms, 108 k-points, light settings) to 3.0 min (72 atoms, 64 k-points, light settings) on 16 vCPUs, summing to 23 min.", "r²SCAN+U search for the lowest filling of the orbitals, 3 runs (18 atoms, 2×2×2 k-mesh, spin-polarised, light settings): 20 s to 1.7 min each on 4 vCPUs (Intel Xeon), summing to 3.5 min.", "r²SCAN+U relaxation, 6 runs (spin-polarised): from 33 s (18 atoms, 5×5×5 k-mesh, 6 steps) to 4.1 min (36 atoms, 64 k-points, 13 steps) on 16 vCPUs (Intel Xeon), summing to 9.9 min.", "r²SCAN+U single point with band energies, 2 runs (18 atoms, 128 k-points, spin-polarised): 25 s (bands at 28 k-points) and 44 s (bands at 144 k-points) on 16 vCPUs (Intel Xeon).", "Together these used 9.7 vCPU-hours."]}}